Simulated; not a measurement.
{"subject": "Diffusion of one Ag adatom on TiN(111), with a full layer of O in the places of the next N", "series": ["Adatoms on TiN(111), with a full layer of O in the places of the next N, in which the adatom changes"], "substrate": "The cell has Ti₄₈N₃₆O₂₄ and one adatom, in 10.35 × 10.35 Å at 120°, and is 24.7 Å high. The slab was cut from the bulk crystal, with 7 atomic layers, of which 4 are Ti. The lowest 3 are held at the bulk's places. A held layer of O covers its back. Its lattice constants are r²SCAN+rVV10's. The full, ordered layer is an idealised ending. The clean slab was relaxed in each semilocal method, also from one random shake, which found nothing lower by over 0.02 eV.", "method": {"r²SCAN+rVV10": "Plane-wave PAW in the DFT code, with a cutoff of 570 eV (the middle of a smooth one), 3 × 3 k-points centred on Γ, Gaussian smearing of 0.15 eV extrapolated to zero, and a dipole correction. Sites and saddles were run without spin, unless a test of each found a lower magnetic state. Each site and saddle is converged to 0.03 eV/Å on DFT's own forces, and each saddle's DFT curvature along its path is negative or nearly zero, unless a doubt says otherwise. Forces had an SCF tolerance of 1e-6 eV an atom, which is looser than the default. Each energy had the default, and the program's search for lower electronic states.", "rev-vdW-DF2": "Converged in the same way in the same cell, with a cutoff of 510 eV. Its points began at r²SCAN+rVV10's, and it had no search of its own for other sites or paths.", "RPBE": "Converged in the same way in the same cell, with a cutoff of 510 eV. Its points began at r²SCAN+rVV10's, and it had no search of its own for other sites or paths.", "search": "The learned potential PET-MAD-S v1.6.0, corrected to this case's 15 r²SCAN+rVV10 points, proposed the structures. From 6 unlike places it found 2 sites and traced 2 paths between sites. Exchange with the surface's atoms isn't covered. Every energy here is DFT's, but which sites a saddle joins, and the stability of each point in other directions, rest on that corrected potential.", "left_out": "The energies have no zero-point or thermal part, and no spin–orbit coupling. The cell is neutral, and the surface has no defects but those named."}, "known_errors": ["Against 87 measured barriers on flat faces, mostly of metals, r²SCAN+rVV10's median error is 26% (0.08 eV), more often too high than too low, which misses our mark of 20%. Between cases that share an adatom or a substrate and differ by over 0.1 eV, it has the right order in 169 of 186 pairs, with a mean error of 47% of the mean difference. The measurements have errors too, and those of different laboratories sometimes differ severalfold. Only 9 of them aren't on metals (Ge(001), Si(001), TiO2(110), graphene), and there the median error is 31% (0.09 eV), or 26% in PBEsol.", "Against 26 measured adsorption energies of metal atoms, nearly all on metals, r²SCAN+rVV10's median error is 26% (0.53 eV; always guessing the measured median gives 15%), and it binds too strongly in 21. That misses our mark of 10%.", "A harder search from other starts, begun on another potential, was made for 19 random cases of this sort (4 slower ones, on the less symmetric faces above all, had not ended, and may do worse). It changed 1 of 18 barriers by over 0.03 eV (+0.12 eV), and 3 more had a value in only one of the searches. Rearranged structures are only met by chance, and it met one over 0.1 eV below the usual search's lowest in 4 of those cases. In one its lowest site was 0.1 eV (3%) lower.", "Thicker or wider slabs of this sort weren't tried with an adatom."], "meanings": "An adsorption energy is from the clean slab and the free atom, and is negative where the atom binds. A barrier for hopping is the highest saddle on the lowest route that was found from the adatom's lowest site to a copy of it, less that site's energy. A structure counts as rearranged, and not as a site, if an atom of the slab has left its place, or if the adatom lies over 2 Å below where it would touch the slab from above (by covalent radii).", "energies_eV": {"barrier for hopping, in the easiest direction": {"r²SCAN+rVV10": 0.079, "rev-vdW-DF2": 0.05, "RPBE": 0.031}, "adsorption energy": {"r²SCAN+rVV10": -1.287, "rev-vdW-DF2": -1.05, "RPBE": -0.531}}, "agreement_between_methods": ["The barrier for hopping spans 0.048 eV among these 3 methods, or 90% of their mean size.", "The adsorption energy spans 0.756 eV among these 3 methods, or 79% of their mean size.", "They agree on the sign of each energy that more than one of them gives."], "rates_per_second": {"about": "At 25, 100, 250 and 400 °C, for crossing one copy of that saddle from the site that its barrier counts from, by transition-state theory with no tunnelling or recrossing. Every method takes r²SCAN+rVV10's prefactors, which treat the adatom alone, on a held slab, as a quantum harmonic oscillator. The prefactors haven't been checked against measurements, and an error of 0.1 eV in a barrier changes a rate 49-fold at 25 °C and 5.6-fold at 400 °C.", "hopping, in the easiest direction": {"prefactor": "1.1e12, 1.1e12, 1.1e12, 1.1e12 (from vibrations of 1.5, 1.5 and 3.6 THz at the site, and 2.1 and 3.7 THz across the saddle)", "note": "The barrier is under 3 kT from 25 °C in rev-vdW-DF2 and RPBE, and from 100 °C in r²SCAN+rVV10. The motion is then no longer by separate hops, and the rate is only a scale.", "r²SCAN+rVV10": "5.0e10, 9.3e10, 1.9e11, 2.8e11", "rev-vdW-DF2": "1.5e11, 2.3e11, 3.6e11, 4.6e11", "RPBE": "3.2e11, 4.1e11, 5.5e11, 6.4e11", "fastest_over_slowest": "6.5, 4.4, 2.9, 2.3"}}, "routes_in_r²SCAN+rVV10": {"barrier for hopping, in the easiest direction": "Routes of this height span the whole plane. On the corrected potential one of them has 2 moves, of 1.8 and 1.6 Å, and advances by (2.6, -1.5) Å."}, "sites_and_saddles_in_r²SCAN+rVV10": {"lowest site": {"nearest_neighbours_A": "3 O at 2.39, 3 Ti at 3.25", "height_over_the_clean_slab's_outermost_atom_A": 1.74, "most_displaced_atom_of_the_slab": "Ti, by 0.08 Å", "adatom's_Bader_charge_e": 0.73, "adatom's_Hirshfeld_moment_muB": 0.0, "change_in_the_work_function_eV": -1.38, "atoms_around_the_adatom_A": "Ag 0.00 0.00 0.00; O -1.70 0.00 -1.68; O 0.85 -1.47 -1.68; O 0.85 1.47 -1.68; Ti -0.87 -1.51 -2.74; Ti -0.87 1.51 -2.74; Ti 1.75 0.00 -2.74; O -1.72 -2.99 -1.73; O -1.72 2.99 -1.73; O 3.45 0.00 -1.73; N 0.00 0.00 -3.92"}, "saddle of the hop": {"energy_over_the_lowest_site_eV": 0.079, "nearest_neighbours_A": "1 O at 2.29, 1 O at 2.30, 1 Ti at 2.95", "height_over_the_clean_slab's_outermost_atom_A": 1.8, "most_displaced_atom_of_the_slab": "Ti, by 0.13 Å", "adatom's_Bader_charge_e": 0.72, "adatom's_Hirshfeld_moment_muB": 0.0, "change_in_the_work_function_eV": -1.48, "adatom's_rough_share_of_the_motion_along_the_path": 0.99, "atoms_around_the_adatom_A": "Ag 0.00 0.00 0.00; O -1.20 -0.87 -1.74; O 1.36 0.61 -1.74; Ti -0.36 0.63 -2.86; O -1.21 2.10 -1.77; O 1.36 -2.35 -1.77; Ti -0.36 -2.38 -2.76; Ti 2.24 -0.88 -2.76; Ti -2.94 -0.88 -2.74; N 0.51 -0.88 -3.98; Ti 2.24 2.11 -2.74"}, "other site 1": {"energy_over_the_lowest_site_eV": 0.042, "nearest_neighbours_A": "1 O at 2.38, 1 O at 2.39, 1 O at 2.43, 1 Ti at 2.83", "height_over_the_clean_slab's_outermost_atom_A": 1.74, "most_displaced_atom_of_the_slab": "Ti, by 0.16 Å", "adatom's_Bader_charge_e": 0.73, "adatom's_Hirshfeld_moment_muB": 0.0, "change_in_the_work_function_eV": -1.44, "atoms_around_the_adatom_A": "Ag 0.00 0.00 0.00; O -0.81 1.47 -1.69; O -0.81 -1.49 -1.69; O 1.75 -0.01 -1.68; Ti 0.05 -0.01 -2.83; O -3.38 -0.01 -1.72; O 1.77 2.96 -1.72; O 1.77 -2.99 -1.72; Ti -2.53 1.49 -2.67; Ti -2.53 -1.51 -2.67; Ti 0.04 2.98 -2.67; Ti 0.04 -3.00 -2.67; Ti 2.64 1.47 -2.67; Ti 2.64 -1.50 -2.67"}}, "clean_surface": {"work_function_eV": {"r²SCAN+rVV10": 5.64, "rev-vdW-DF2": 5.91, "RPBE": 5.61}, "top_layer's_d_band_centre_from_the_Fermi_level_eV": {"r²SCAN+rVV10": {"Ti": 0.68}}}, "free_atom": {"moment_muB": {"r²SCAN+rVV10": 1.0, "rev-vdW-DF2": 1.0, "RPBE": 1.0}}, "run_times": ["r²SCAN+rVV10 relaxation of a clean slab (108 atoms): 578 s on 16 vCPUs (AMD EPYC).", "search for sites and paths on the learned potential PET-MAD-S v1.6.0 (109 atoms): 141 s on 8 vCPUs (Intel Xeon).", "r²SCAN+rVV10 single points that steer the search in the DFT code, 2 runs (109 atoms): 241 to 324 s each on 16 vCPUs (AMD EPYC, Intel Xeon 6975P-C).", "search for sites and paths on the learned potential PET-MAD-S v1.6.0, corrected to the DFT points so far, 2 runs (109 atoms): 191 to 268 s each on 8 vCPUs (AMD EPYC).", "r²SCAN+rVV10 points that settle a minimum, and its search for lower states, in the DFT code, 2 runs (109 atoms): 1,252 to 1,671 s each on 16 vCPUs (AMD EPYC, Intel Xeon).", "r²SCAN+rVV10 points that settle a saddle, and its search for lower states, in the DFT code (109 atoms): 1,270 s on 16 vCPUs (AMD EPYC 9755).", "r²SCAN+rVV10 single point of a clean slab, with the search for lower states, in the DFT code (108 atoms): 621 s on 16 vCPUs (AMD EPYC).", "r²SCAN+rVV10 states of a free atom in the DFT code (1 atoms): 38 s on 8 vCPUs (AMD EPYC).", "r²SCAN+rVV10 single points for the adatom's vibrations in the DFT code, 2 runs (109 atoms): 339 to 607 s each on 16 vCPUs (AMD EPYC, Intel Xeon).", "rev-vdW-DF2 relaxation of a clean slab, 2 runs (108 atoms): 31 to 286 s each on 16 vCPUs (AMD EPYC).", "rev-vdW-DF2 single point of a clean slab, with the search for lower states, in the DFT code (108 atoms): 261 s on 16 vCPUs (AMD EPYC).", "rev-vdW-DF2 states of a free atom in the DFT code (1 atoms): 23 s on 8 vCPUs (AMD EPYC).", "rev-vdW-DF2 points that settle a minimum, and its search for lower states, in the DFT code, 2 runs (109 atoms): 255 to 854 s each on 16 vCPUs (AMD EPYC, Intel Xeon Platinum 8488C).", "rev-vdW-DF2 points that settle a saddle, and its search for lower states, in the DFT code (109 atoms): 426 s on 16 vCPUs (AMD EPYC).", "RPBE relaxation of a clean slab, 2 runs (108 atoms): 24 to 261 s each on 16 vCPUs (AMD EPYC).", "RPBE single point of a clean slab, with the search for lower states, in the DFT code (108 atoms): 226 s on 16 vCPUs (AMD EPYC).", "RPBE states of a free atom in the DFT code (1 atoms): 11 s on 8 vCPUs (AMD EPYC).", "RPBE points that settle a minimum, and its search for lower states, in the DFT code, 2 runs (109 atoms): 358 to 1,413 s each on 16 vCPUs (AMD EPYC, Intel Xeon).", "RPBE points that settle a saddle, and its search for lower states, in the DFT code (109 atoms): 1,455 s on 16 vCPUs (Intel Xeon)."]}